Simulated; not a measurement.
{"series": "Ions by the loss of X from Te(OH)X, in the gas", "what_changes": "the ligand X", "about": "These values are gathered from the members' own records, and the series may have further members that aren't given here. A pair of members is compared in the methods that have both. The methods disagree on it if two put it in opposite orders, each by more than any stated margin, and it's otherwise too close to tell if one is within that margin. Signs are counted likewise. A percentage is null where the mean size is within the margin. Agreement between methods doesn't show that they're right.", "quantities": [{"quantity": "the threshold at 0 K of dissociative attachment, with the electron on what is lost, in eV", "methods_and_checks": ["A threshold is the least energy that an electron has to bring for the parts at rest, with no barrier or resonance calculated, and a negative one means that the step gives out energy. Single points in PySCF, in a triple-zeta basis with diffuse functions (quadruple zeta for CCSD(T)), on ωB97X-D3(BJ) structures, with a shared spin–orbit shift and, unless the value is vertical, zero-point energy. A member may never have been made. Each ion has the lowest form that any start reached. Other isomers weren't searched for, and may lie lower. Thresholds of attachment aren't checked against measurements."], "members": [{"member": "e⁻ + Te(NMe2)(OH) → Te(OH) + NMe2⁻ (X = NMe2, dimethylamido)", "ωB97M-V": 1.47, "PBE0-D3(BJ)": 1.5, "r²SCAN-D4": 1.37, "B2GP-PLYP-D3(BJ)": 1.54, "CCSD(T)": 1.53}, {"member": "e⁻ + Te(NEt2)(OH) → Te(OH) + NEt2⁻ (X = NEt2, diethylamido)", "ωB97M-V": 1.26, "PBE0-D3(BJ)": 1.31, "r²SCAN-D4": 1.16, "B2GP-PLYP-D3(BJ)": 1.33, "CCSD(T)": 1.31}, {"member": "e⁻ + Te(OH)2 → Te(OH) + OH⁻ (X = OH, hydroxo)", "ωB97M-V": 1.11, "PBE0-D3(BJ)": 1.19, "r²SCAN-D4": 1.16, "B2GP-PLYP-D3(BJ)": 1.07, "CCSD(T)": 1.12}, {"member": "e⁻ + Te(OH)(OMe) → Te(OH) + OCH3⁻ (X = OMe, methoxo)", "ωB97M-V": 0.82, "PBE0-D3(BJ)": 0.83, "r²SCAN-D4": 0.79, "B2GP-PLYP-D3(BJ)": 0.86, "CCSD(T)": 0.91}, {"member": "e⁻ + Te(OH)(OEt) → Te(OH) + OEt⁻ (X = OEt, ethoxo)", "ωB97M-V": 0.73, "PBE0-D3(BJ)": 0.74, "r²SCAN-D4": 0.68, "B2GP-PLYP-D3(BJ)": 0.77, "CCSD(T)": 0.8}, {"member": "e⁻ + Te(OH)(OiPr) → Te(OH) + OiPr⁻ (X = OiPr, isopropoxo)", "ωB97M-V": 0.67, "PBE0-D3(BJ)": 0.69, "r²SCAN-D4": 0.62, "B2GP-PLYP-D3(BJ)": 0.71, "CCSD(T)": 0.73}, {"member": "e⁻ + Te(OH)(OtBu) → Te(OH) + OtBu⁻ (X = OtBu, tert-butoxo)", "ωB97M-V": 0.64, "PBE0-D3(BJ)": 0.68, "r²SCAN-D4": 0.6, "B2GP-PLYP-D3(BJ)": 0.68, "CCSD(T)": 0.68}], "agreement": {"margin": 0.05, "all methods": {"on_each_member's_sign": {"agree": 7, "disagree": 0}, "on_each_pair's_order": {"agree": 18, "disagree": 0, "too_close_to_tell": 3}}, "PBE0-D3(BJ) against ωB97M-V": {"on_each_member's_sign": {"agree": 7, "disagree": 0}, "on_each_pair's_order": {"agree": 19, "disagree": 0, "too_close_to_tell": 2}, "mean_difference": 0.0343, "mean_absolute_difference_as_percent_of_the_mean_size": 3.6, "mean_absolute_difference_in_changes_between_members_as_percent_of_their_mean_size": 7.7}, "r²SCAN-D4 against ωB97M-V": {"on_each_member's_sign": {"agree": 7, "disagree": 0}, "on_each_pair's_order": {"agree": 19, "disagree": 0, "too_close_to_tell": 2}, "mean_difference": -0.0457, "mean_absolute_difference_as_percent_of_the_mean_size": 6.3, "mean_absolute_difference_in_changes_between_members_as_percent_of_their_mean_size": 14.8}, "B2GP-PLYP-D3(BJ) against ωB97M-V": {"on_each_member's_sign": {"agree": 7, "disagree": 0}, "on_each_pair's_order": {"agree": 20, "disagree": 0, "too_close_to_tell": 1}, "mean_difference": 0.0371, "mean_absolute_difference_as_percent_of_the_mean_size": 5.1, "mean_absolute_difference_in_changes_between_members_as_percent_of_their_mean_size": 9.6}, "CCSD(T) against ωB97M-V": {"on_each_member's_sign": {"agree": 7, "disagree": 0}, "on_each_pair's_order": {"agree": 20, "disagree": 0, "too_close_to_tell": 1}, "mean_difference": 0.0543, "mean_absolute_difference_as_percent_of_the_mean_size": 5.7, "mean_absolute_difference_in_changes_between_members_as_percent_of_their_mean_size": 7.7}}}, {"quantity": "the threshold at 0 K of dissociative ionisation, in eV", "methods_and_checks": ["A threshold is the least energy that an electron has to bring for the parts at rest, with no barrier or resonance calculated, and a negative one means that the step gives out energy. Single points in PySCF, in a triple-zeta basis with diffuse functions (quadruple zeta for CCSD(T)), on ωB97X-D3(BJ) structures, with a shared spin–orbit shift and, unless the value is vertical, zero-point energy. A member may never have been made. Each ion has the lowest form that any start reached. Other isomers weren't searched for, and may lie lower. The check that follows covers only the members that are marked as within it. On 16 measured thresholds of dissociative ionisation (of halomethanes, three hydrides and three carbonyls), ωB97M-V is off by a mean of 0.25 eV (2.1%), which passes the limit of 3% that was set beforehand, as do its trends."], "members": [{"member": "e⁻ + Te(NMe2)(OH) → Te(OH)⁺ + NMe2 + 2 e⁻ (X = NMe2, dimethylamido)", "ωB97M-V": 10.55, "PBE0-D3(BJ)": 10.48, "r²SCAN-D4": 10.31, "B2GP-PLYP-D3(BJ)": 10.54, "CCSD(T)": 10.62}, {"member": "e⁻ + Te(NEt2)(OH) → Te(OH)⁺ + NEt2 + 2 e⁻ (X = NEt2, diethylamido)", "ωB97M-V": 10.54, "PBE0-D3(BJ)": 10.47, "r²SCAN-D4": 10.3, "B2GP-PLYP-D3(BJ)": 10.54, "CCSD(T)": 10.62}, {"member": "e⁻ + Te(OH)2 → Te(OH)⁺ + OH + 2 e⁻ (X = OH, hydroxo)", "ωB97M-V": 11.43, "PBE0-D3(BJ)": 11.35, "r²SCAN-D4": 11.32, "B2GP-PLYP-D3(BJ)": 11.35, "CCSD(T)": 11.48}, {"member": "e⁻ + Te(OH)(OMe) → Te(OH)⁺ + OCH3 + 2 e⁻ (X = OMe, methoxo)", "ωB97M-V": 10.9, "PBE0-D3(BJ)": 10.78, "r²SCAN-D4": 10.72, "B2GP-PLYP-D3(BJ)": 10.9, "CCSD(T)": 11.02}, {"member": "e⁻ + Te(OH)(OEt) → Te(OH)⁺ + OEt + 2 e⁻ (X = OEt, ethoxo)", "note": "OEt keeps 1 imaginary mode, of up to 64i cm⁻¹, which pushing the atoms that way didn't remove.", "ωB97M-V": 10.89, "PBE0-D3(BJ)": 10.78, "r²SCAN-D4": 10.71, "B2GP-PLYP-D3(BJ)": 10.91, "CCSD(T)": 11.03}, {"member": "e⁻ + Te(OH)(OiPr) → Te(OH)⁺ + OiPr + 2 e⁻ (X = OiPr, isopropoxo)", "ωB97M-V": 11.01, "PBE0-D3(BJ)": 10.89, "r²SCAN-D4": 10.83, "B2GP-PLYP-D3(BJ)": 11.02, "CCSD(T)": 11.14}, {"member": "e⁻ + Te(OH)(OtBu) → Te(OH)⁺ + OtBu + 2 e⁻ (X = OtBu, tert-butoxo)", "ωB97M-V": 11.03, "PBE0-D3(BJ)": 10.92, "r²SCAN-D4": 10.85, "B2GP-PLYP-D3(BJ)": 11.05, "CCSD(T)": 11.14}], "agreement": {"margin": 0.05, "all methods": {"on_each_member's_sign": {"agree": 7, "disagree": 0}, "on_each_pair's_order": {"agree": 18, "disagree": 0, "too_close_to_tell": 3}}, "PBE0-D3(BJ) against ωB97M-V": {"on_each_member's_sign": {"agree": 7, "disagree": 0}, "on_each_pair's_order": {"agree": 18, "disagree": 0, "too_close_to_tell": 3}, "mean_difference": -0.0971, "mean_absolute_difference_as_percent_of_the_mean_size": 0.9, "mean_absolute_difference_in_changes_between_members_as_percent_of_their_mean_size": 7.5}, "r²SCAN-D4 against ωB97M-V": {"on_each_member's_sign": {"agree": 7, "disagree": 0}, "on_each_pair's_order": {"agree": 18, "disagree": 0, "too_close_to_tell": 3}, "mean_difference": -0.187, "mean_absolute_difference_as_percent_of_the_mean_size": 1.7, "mean_absolute_difference_in_changes_between_members_as_percent_of_their_mean_size": 13.6}, "B2GP-PLYP-D3(BJ) against ωB97M-V": {"on_each_member's_sign": {"agree": 7, "disagree": 0}, "on_each_pair's_order": {"agree": 18, "disagree": 0, "too_close_to_tell": 3}, "mean_difference": -0.00571, "mean_absolute_difference_as_percent_of_the_mean_size": 0.2, "mean_absolute_difference_in_changes_between_members_as_percent_of_their_mean_size": 9.9}, "CCSD(T) against ωB97M-V": {"on_each_member's_sign": {"agree": 7, "disagree": 0}, "on_each_pair's_order": {"agree": 18, "disagree": 0, "too_close_to_tell": 3}, "mean_difference": 0.1, "mean_absolute_difference_as_percent_of_the_mean_size": 0.9, "mean_absolute_difference_in_changes_between_members_as_percent_of_their_mean_size": 11.5}}}, {"quantity": "the threshold at 0 K of dissociative attachment, with the electron on what remains, in eV", "methods_and_checks": ["A threshold is the least energy that an electron has to bring for the parts at rest, with no barrier or resonance calculated, and a negative one means that the step gives out energy. Single points in PySCF, in a triple-zeta basis with diffuse functions (quadruple zeta for CCSD(T)), on ωB97X-D3(BJ) structures, with a shared spin–orbit shift and, unless the value is vertical, zero-point energy. A member may never have been made. Each ion has the lowest form that any start reached. Other isomers weren't searched for, and may lie lower. Thresholds of attachment aren't checked against measurements."], "members": [{"member": "e⁻ + Te(NMe2)(OH) → Te(OH)⁻ + NMe2 (X = NMe2, dimethylamido)", "ωB97M-V": 0.16, "PBE0-D3(BJ)": 0.15, "r²SCAN-D4": 0.04, "B2GP-PLYP-D3(BJ)": 0.26, "CCSD(T)": 0.23}, {"member": "e⁻ + Te(NEt2)(OH) → Te(OH)⁻ + NEt2 (X = NEt2, diethylamido)", "ωB97M-V": 0.15, "PBE0-D3(BJ)": 0.15, "r²SCAN-D4": 0.03, "B2GP-PLYP-D3(BJ)": 0.26, "CCSD(T)": 0.23}, {"member": "e⁻ + Te(OH)2 → Te(OH)⁻ + OH (X = OH, hydroxo)", "ωB97M-V": 1.04, "PBE0-D3(BJ)": 1.02, "r²SCAN-D4": 1.05, "B2GP-PLYP-D3(BJ)": 1.07, "CCSD(T)": 1.09}, {"member": "e⁻ + Te(OH)(OMe) → Te(OH)⁻ + OCH3 (X = OMe, methoxo)", "ωB97M-V": 0.51, "PBE0-D3(BJ)": 0.45, "r²SCAN-D4": 0.45, "B2GP-PLYP-D3(BJ)": 0.62, "CCSD(T)": 0.63}, {"member": "e⁻ + Te(OH)(OEt) → Te(OH)⁻ + OEt (X = OEt, ethoxo)", "note": "OEt keeps 1 imaginary mode, of up to 64i cm⁻¹, which pushing the atoms that way didn't remove.", "ωB97M-V": 0.51, "PBE0-D3(BJ)": 0.45, "r²SCAN-D4": 0.44, "B2GP-PLYP-D3(BJ)": 0.64, "CCSD(T)": 0.65}, {"member": "e⁻ + Te(OH)(OiPr) → Te(OH)⁻ + OiPr (X = OiPr, isopropoxo)", "ωB97M-V": 0.62, "PBE0-D3(BJ)": 0.57, "r²SCAN-D4": 0.56, "B2GP-PLYP-D3(BJ)": 0.75, "CCSD(T)": 0.75}, {"member": "e⁻ + Te(OH)(OtBu) → Te(OH)⁻ + OtBu (X = OtBu, tert-butoxo)", "ωB97M-V": 0.64, "PBE0-D3(BJ)": 0.59, "r²SCAN-D4": 0.58, "B2GP-PLYP-D3(BJ)": 0.77, "CCSD(T)": 0.76}], "agreement": {"margin": 0.05, "all methods": {"on_each_member's_sign": {"agree": 5, "disagree": 0, "too_close_to_tell": 2}, "on_each_pair's_order": {"agree": 18, "disagree": 0, "too_close_to_tell": 3}}, "PBE0-D3(BJ) against ωB97M-V": {"on_each_member's_sign": {"agree": 7, "disagree": 0}, "on_each_pair's_order": {"agree": 18, "disagree": 0, "too_close_to_tell": 3}, "mean_difference": -0.0357, "mean_absolute_difference_as_percent_of_the_mean_size": 6.9, "mean_absolute_difference_in_changes_between_members_as_percent_of_their_mean_size": 8.3}, "r²SCAN-D4 against ωB97M-V": {"on_each_member's_sign": {"agree": 5, "disagree": 0, "too_close_to_tell": 2}, "on_each_pair's_order": {"agree": 18, "disagree": 0, "too_close_to_tell": 3}, "mean_difference": -0.0686, "mean_absolute_difference_as_percent_of_the_mean_size": 13.8, "mean_absolute_difference_in_changes_between_members_as_percent_of_their_mean_size": 13.9}, "B2GP-PLYP-D3(BJ) against ωB97M-V": {"on_each_member's_sign": {"agree": 7, "disagree": 0}, "on_each_pair's_order": {"agree": 18, "disagree": 0, "too_close_to_tell": 3}, "mean_difference": 0.106, "mean_absolute_difference_as_percent_of_the_mean_size": 20.4, "mean_absolute_difference_in_changes_between_members_as_percent_of_their_mean_size": 10.2}, "CCSD(T) against ωB97M-V": {"on_each_member's_sign": {"agree": 7, "disagree": 0}, "on_each_pair's_order": {"agree": 18, "disagree": 0, "too_close_to_tell": 3}, "mean_difference": 0.101, "mean_absolute_difference_as_percent_of_the_mean_size": 19.6, "mean_absolute_difference_in_changes_between_members_as_percent_of_their_mean_size": 11.5}}}]}